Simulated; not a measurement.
{"formula": "SrGe2O3S2", "space_group": "P2_1/c", "property": "effective masses", "method": {"name": "r²SCAN without spin–orbit coupling or phonons, as the bare bands' conductivity masses, averaged over each edge's carriers at 300 K", "program": "The DFT code and BoltzTraP2 26.3.1", "known_error": "We have no test on bands as narrow as its holes', whose masses depend strongly on the functional, and whose real carriers often hop as small polarons, while in our tests the electrons' masses of 12 semiconductors were 8% off HSE06's."}, "notes": ["A carrier's mass is the harmonic mean over directions.", "The distance to the next band is the least at one k-point, among the states within 0.1 eV of the edge.", "Coordinates of k are in the reciprocal axes of the conventional cell.", "The remaining notes are on the crystal's structure and ground state.", "The gap in r²SCAN is typically 20 to 30% too narrow, by our tests."], "values": {"electron_mass_mₑ": 0.4, "electron_masses_by_direction_mₑ": {"at 21° from [101]": 0.38, "along b": 0.39, "at 10° from [10−1]": 0.43}, "electron_density_of_states_mass_mₑ": 0.39, "effective_density_of_conduction_states_at_300_K_per_cm3": 6.1e+18, "conduction_bottom_at": "Γ", "distance_to_the_next_conduction_band_eV": 1.02, "hole_mass_mₑ": 5.5, "hole_masses_by_direction_mₑ": {"along b": 3.2, "at 5° from the normal to the ab plane": 6.4, "at 5° from a": 12}, "hole_density_of_states_mass_mₑ": 7.4, "effective_density_of_valence_states_at_300_K_per_cm3": 5.1e+20, "valence_top_at": "near k = (0.23, 0, 0.34)", "distance_to_the_next_valence_band_eV": 0.0}, "structure": {"cell": {"a": 7.374, "b": 9.16, "c": 8.848, "beta": 95.02}, "sites": [["Sr", "4e", 0.1666, 0.0914, 0.2757], ["Ge", "4e", 0.3995, 0.7067, 0.4557], ["Ge", "4e", 0.4084, 0.078, 0.749], ["O", "4e", 0.4084, 0.6193, 0.8651], ["O", "4e", 0.4172, 0.2109, 0.8976], ["O", "4e", 0.4972, 0.0858, 0.1729], ["S", "4e", 0.1407, 0.643, 0.516], ["S", "4e", 0.1484, 0.0986, 0.6294]], "relaxed_in": "r²SCAN", "starting_structure": "a calculated one from the Open Quantum Materials Database"}, "ground_state": {"method": "r²SCAN", "program": "dft", "energy_above_hull_meV_per_atom": 0, "magnetic_order": "none"}, "run_times": {"this_property": ["r²SCAN single point with band energies, 7 runs (32 atoms, 3×3×3 k-mesh): from 9 s (bands at 1 k-point) to 66 s (bands at 320 k-points) on 16 vCPUs (AMD EPYC), summing to 4.7 min.", "BoltzTraP2, band interpolation and Boltzmann transport (32 atoms, 7 bands, 548 irreducible k-points): 11 s on 4 vCPUs (AMD EPYC).", "Together these used 76 vCPU-minutes."]}}